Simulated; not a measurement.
{"formula": "Ta4NbMn5", "space_group": "P4/mmm", "property": "orbital make-up of the electronic states", "method": {"name": "r²SCAN, with Löwdin's projections of the states", "program": "our DFT code", "known_error": "In our tests on 61 crystals, our DFT code and VASP agreed within 0.05 eV on a centre and 1 point on a share nine times in ten, but another choice of orbitals often changes a share by 10 to 60% of itself, and typically moves a centre by 0.1 eV, or by 0.3 for an early metal's d and 0.7 for a metal's p."}, "notes": ["Our DFT code projects the states on free atoms' orbitals, made orthogonal by Löwdin's method, and our own script averages over energy, so counts and shares are approximate.", "A shell's centre is the mean energy of the middle 80% of its filled states, over all its element's atoms, and its marks are the means around their 10% and 90% points. Its count includes its share of the bonds, so a formally empty shell has one too.", "Energies are from the Fermi level, and states are counted down to −12 eV, or −17 for Ta 5d and Nb 4d. A shell may have gaps between its marks, so its centre is a mean and needn't be a level. Weight in a distant band can pull a mark far out, and the centre too.", "Densities of states are of both spins, and are converged to about 5%, except beside narrow peaks and in dips. Those at the Fermi level are averaged over about 0.1 eV, so beside a steep edge they take in its tail.", "The rest of the states lies in shells that aren't named, such as most elements' outer s, or in no orbital, as between the atoms. Most metals' empty p shells aren't projected on, so their neighbours' counts and shares take in part of that weight.", "These states are calculated without spin–orbit coupling, which would split Ta 5d."], "structure": {"cell": {"a": 3.046, "c": 15.233}, "sites": [["Ta", "2g", 0, 0, 0.2002], ["Ta", "2g", 0, 0, 0.4001], ["Nb", "1a", 0, 0, 0], ["Mn", "1d", 0.5, 0.5, 0.5], ["Mn", "2h", 0.5, 0.5, 0.1003], ["Mn", "2h", 0.5, 0.5, 0.3002]], "relaxed_in": "r²SCAN", "starting_structure": "a calculated one from the Open Quantum Materials Database"}, "values": {"filled_shells": {"Ta 5d": {"electrons_per_atom": 4.0, "centre_eV": -2.83, "lower_mark_eV": -4.6, "upper_mark_eV": -1.3}, "Nb 4d": {"electrons_per_atom": 4.3, "centre_eV": -2.77, "lower_mark_eV": -4.4, "upper_mark_eV": -1.2}, "Mn 3d": {"electrons_per_atom": 6.0, "centre_eV": -1.91, "lower_mark_eV": -3.7, "upper_mark_eV": -0.8}}, "states_at_the_fermi_level_per_eV_per_atom": 0.23, "mean_states_per_eV_per_atom_in_ranges_from_the_fermi_level": {"−1.5 to 0 eV": 1.13, "−0.3 to 0 eV": 0.24, "0 to 0.3 eV": 0.22, "0 to 1.5 eV": 1.03}, "shares_at_the_fermi_level_percent": {"Mn 3d": 47, "Ta 5d": 22, "Nb 4d": 7, "the rest": 24}, "states_at_the_fermi_level_per_eV_per_atom_of_its_element": {"Ta 5d": 0.13, "Nb 4d": 0.16, "Mn 3d": 0.22}}, "ground_state": {"method": "r²SCAN", "program": "our DFT code", "energy_above_hull_meV_per_atom": 10, "magnetic_order": "none"}, "notes_on_the_results": {"notes": ["Within 1.5 eV of the Fermi level the density of states, per eV and atom and averaged over about 0.1 eV, is highest (2.73) at +1.20 eV. Within 1.5 eV of the Fermi level it is lowest (0.22) at +0.15 eV."]}, "run_times": {"this_property": ["Our DFT code, r²SCAN single point with density of states (10 atoms, 432 k-points, 2,420-point k-mesh for the density of states): 18 s on 16 vCPUs (AMD EPYC)."]}}